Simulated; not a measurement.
{"material": "amorphous SiO₂/largely crystalline HfO₂ with an oxide layer of 75% Ce and 25% Lu", "family": "dipole layers between amorphous silica and largely crystalline hafnia", "design": {"dopant": "Lu", "codopant": "Ce", "share": 75}, "added_cations_1e14_per_cm2": {"Ce": 5.44, "Lu": 1.81}, "method": "Learned potentials made this structure. NEP89 quenched the two films, and PET-MAD relaxed them, and then, with every mass set to 25 u, melted the middle of the stack at 5000 K, held it at 3200 K for 4.5 ps, cooled it to 1400 K in 9 ps and then to 100 K, and relaxed it. r²SCAN at 500 eV (PAW, Γ point, dipole correction) then relaxed it for up to 12 steps, towards 0.12 eV/Å. Atoms tagged 0 stayed where the potentials put them, and those tagged 2 moved as one body. The undoped stacks' and crystalline oxides' values were calculated beforehand in the DFT code, with the same PAW files. A threshold shift is the vacuum step of a blank, which is the same stack with a layer of HfO₂, less this stack's.", "check_against_measurements": "This method missed its check: for six elements, differences between mean shifts were 0.32 V off, where 0.25 was allowed and predicting no change gives 0.44. That supports a large change's direction, and not its size. The other quantities are unchecked. No measured shift was compared for Ce. No measured shift was compared for Lu.", "limits": "There is no silicon channel, gate metal or fixed charge, and the layer was put at the interface by hand. The potentials have no explicit long-range electrostatics. PET-MAD's energies favour large dipoles more than r²SCAN's do, so it probably exaggerates differences between layers. The slab's free faces can set its gap. The melt's height is fixed by an assumed volume for each oxide, which the added thickness mostly repeats.", "note": "This is one small glass. Its step scatters from glass to glass by 0.6 to 1.2 V, depending on the layer, so only the mean of many is a prediction. A state's shares are as the DFT code divides it among the atoms, and another division would give other shares.", "zero_of_the_shifts": "The blank only adds HfO₂ to HfO₂, which should shift nothing, yet its vacuum step lies 0.26 ± 0.05 V from that of the stack with no layer, for an unknown cause. So the zero of these shifts is unsure by about that much, and those from the blank were mostly more negative than the measured ones.", "threshold_shift_of_all_cells_V": {"mean": -0.427, "standard_error": 0.062, "cells": 127, "mean_from_the_stack_with_no_layer": -0.159}, "r2SCAN": {"vacuum_step_hafnia_less_silica_eV": -1.236, "slab_gap_eV": 1.325, "highest_filled_state_shares": {"O": 0.93, "Si": 0.02, "Hf": 0.01, "Ce": 0.02, "Lu": 0.02}, "lowest_empty_state_shares": {"O": 0.04, "Si": 0.0, "Hf": 0.0, "Ce": 0.96, "Lu": 0.0}, "threshold_shift_V": -0.763, "largest_force_left_eV_per_angstrom": 0.109, "dopants": {"Ce": {"effective_coordination_number": 4.89, "oxygen_bond_angstrom": 2.22, "share_of_its_oxygens_on_Si": 0.31, "share_of_its_oxygens_on_Hf": 0.69}, "Lu": {"effective_coordination_number": 5.06, "oxygen_bond_angstrom": 2.213, "share_of_its_oxygens_on_Si": 0.4, "share_of_its_oxygens_on_Hf": 0.4}}, "Si_O_Si_bridges": 40, "oxygens_on_one_Si": 16, "O_O_bonds": 0}, "HSE06_on_that_structure": {"vacuum_step_hafnia_less_silica_eV": -1.328, "slab_gap_eV": 2.916}, "structure_from_the_learned_potentials": {"cell_angstrom": [10.5, 10.5, 29.0], "elements": "O O O O Si O O Si O O O Si O O Si O O Si O O O O O O O O O O Si O Si O Si O O Si O Si O O O O Si O Si O O Si O O Si Si Si O O Si O O O O O Si Si O Si Si O Si Si Si O O O O O O O O O O O Hf Hf O Hf Hf O O O O O O O O O O O O O Hf O Hf O Hf O O O Hf O O O O Hf O O O O O Hf O Hf O Hf Hf Hf Hf Hf Hf Hf Hf O O O Hf Hf O O Hf O O O Hf O Hf O O O Ce Lu O Ce Ce O Ce O O O O Ce O O O Lu O Ce O O", "tags": "10111101010011110011001101001001100010001001010101010111000000010100100111211111222121211122212122222212121112221111221211211111212212222222111211111111111111111111111", "positions_angstrom": [[0.207, 2.922, 11.954], [8.316, 8.392, 5.329], [4.237, 4.898, 9.325], [4.422, 5.812, 13.202], [10.251, 2.38, 10.518], [0.525, 5.164, 13.494], [6.318, 6.711, 5.15], [4.403, 3.585, 10.266], [1.421, 1.264, 5.404], [6.324, 0.398, 10.458], [6.534, 1.057, 5.829], [5.37, 5.598, 5.842], [3.904, 10.084, 10.041], [5.4, 7.933, 10.718], [10.016, 9.802, 10.461], [8.138, 6.78, 12.927], [9.181, 1.003, 5.47], [1.27, 0.757, 8.701], [9.567, 0.862, 10.71], [7.442, 9.742, 12.607], [0.269, 9.429, 5.605], [5.67, 9.144, 5.637], [9.293, 9.008, 14.483], [3.47, 7.504, 8.98], [2.613, 5.385, 7.445], [6.666, 8.774, 14.958], [7.86, 4.992, 8.006], [8.038, 2.604, 7.187], [5.088, 4.366, 13.024], [3.978, 0.631, 5.605], [2.709, 4.539, 6.061], [8.937, 6.1, 9.989], [3.917, 8.419, 10.285], [3.137, 3.019, 6.358], [5.168, 0.045, 7.902], [8.206, 8.943, 8.229], [0.866, 9.898, 9.519], [0.126, 0.5, 5.988], [1.202, 4.577, 5.469], [2.591, 0.856, 7.774], [1.12, 2.011, 9.687], [9.595, 8.329, 7.65], [6.825, 8.054, 5.912], [4.031, 3.208, 13.555], [2.78, 1.459, 6.273], [4.841, 2.224, 9.406], [8.992, 4.563, 5.667], [7.885, 9.655, 14.236], [10.44, 6.802, 5.676], [5.058, 0.435, 12.854], [10.389, 5.257, 6.149], [1.565, 8.766, 12.302], [3.793, 6.082, 8.286], [10.493, 8.749, 11.634], [9.454, 3.512, 9.669], [6.524, 0.553, 12.095], [3.939, 5.173, 5.173], [8.042, 10.459, 7.664], [7.034, 8.044, 7.54], [0.086, 0.824, 7.6], [4.993, 6.322, 7.242], [9.786, 8.22, 6.035], [7.77, 4.099, 6.657], [8.609, 9.054, 9.83], [9.235, 4.966, 8.876], [5.065, 0.601, 9.434], [6.305, 4.276, 5.998], [5.329, 0.082, 6.279], [0.256, 3.601, 13.465], [7.97, 1.132, 6.552], [10.423, 5.112, 7.784], [2.729, 8.168, 11.349], [7.047, 3.82, 19.895], [5.326, 7.67, 17.897], [5.675, 7.067, 23.796], [9.929, 7.335, 20.058], [5.083, 2.469, 18.497], [1.814, 0.331, 19.421], [1.707, 6.291, 19.148], [4.46, 0.233, 20.179], [8.438, 1.815, 22.033], [1.718, 8.812, 23.422], [4.304, 0.063, 22.323], [2.015, 7.047, 16.658], [9.551, 3.565, 22.322], [1.041, 9.133, 19.823], [5.716, 5.31, 21.84], [9.692, 3.669, 20.215], [10.312, 4.855, 18.094], [7.015, 7.375, 20.154], [8.117, 7.061, 23.848], [2.865, 0.063, 23.846], [3.189, 5.314, 22.034], [9.393, 3.178, 14.221], [0.424, 7.065, 23.794], [0.521, 8.862, 17.907], [5.675, 3.563, 23.797], [0.467, 8.811, 21.837], [2.865, 3.563, 23.85], [1.717, 5.313, 23.422], [8.116, 0.062, 23.846], [6.97, 8.812, 23.423], [3.434, 4.603, 16.155], [1.718, 1.811, 23.422], [3.018, 8.57, 18.87], [0.466, 5.314, 21.836], [9.683, 10.134, 20.188], [0.031, 6.858, 17.575], [5.565, 5.892, 15.886], [3.188, 1.814, 22.033], [8.44, 8.812, 22.033], [8.437, 5.314, 22.032], [3.004, 2.758, 15.516], [1.496, 2.768, 14.145], [7.222, 5.428, 18.006], [2.42, 3.32, 19.778], [8.116, 3.564, 23.85], [5.716, 1.805, 21.84], [8.425, 8.648, 19.57], [0.465, 1.804, 21.838], [5.506, 4.063, 16.88], [6.819, 9.879, 19.164], [6.968, 1.811, 23.424], [5.095, 8.841, 19.532], [3.429, 6.639, 18.163], [0.935, 4.581, 19.854], [8.519, 3.828, 18.406], [6.126, 5.665, 19.75], [4.303, 3.564, 22.326], [3.205, 1.675, 18.947], [2.865, 7.062, 23.847], [5.716, 8.811, 21.84], [8.614, 7.905, 17.749], [9.554, 0.064, 22.321], [6.968, 5.313, 23.424], [3.188, 8.813, 22.033], [0.425, 3.565, 23.792], [4.303, 7.065, 22.323], [5.676, 0.064, 23.796], [0.424, 0.063, 23.794], [8.284, 1.879, 18.527], [7.558, 2.677, 14.487], [3.785, 8.652, 15.426], [9.554, 7.064, 22.321], [3.147, 0.737, 14.815], [4.616, 5.027, 18.539], [7.459, 3.436, 16.485], [2.964, 1.55, 12.537], [10.048, 7.01, 13.933], [3.091, 3.067, 11.034], [7.401, 7.155, 11.198], [2.363, 9.646, 16.784], [2.327, 1.865, 17.171], [7.172, 7.055, 16.343], [7.244, 1.887, 12.588], [1.764, 10.354, 12.456], [5.065, 2.36, 15.802], [4.198, 10.437, 17.398], [6.646, 1.556, 19.672], [9.565, 6.457, 15.9], [4.421, 6.961, 20.244], [1.568, 7.851, 13.634], [3.289, 6.631, 14.744], [5.46, 4.059, 11.426], [5.117, 0.013, 15.303], [6.45, 4.198, 13.877], [7.472, 0.616, 14.918]]}, "structure_after_r2SCAN": {"cell_angstrom": [10.5, 10.5, 29.0], "elements": "O O O O Si O O Si O O O Si O O Si O O Si O O O O O O O O O O Si O Si O Si O O Si O Si O O O O Si O Si O O Si O O Si Si Si O O Si O O O O O Si Si O Si Si O Si Si Si O O O O O O O O O O O Hf Hf O Hf Hf O O O O O O O O O O O O O Hf O Hf O Hf O O O Hf O O O O Hf O O O O O Hf O Hf O Hf Hf Hf Hf Hf Hf Hf Hf O O O Hf Hf O O Hf O O O Hf O Hf O O O Ce Lu O Ce Ce O Ce O O O O Ce O O O Lu O Ce O O", "tags": "10111101010011110011001101001001100010001001010101010111000000010100100111211111222121211122212122222212121112221111221211211111212212222222111211111111111111111111111", "positions_angstrom": [[0.211, 2.908, 11.917], [8.316, 8.392, 5.329], [4.28, 4.936, 9.312], [4.415, 5.95, 13.044], [10.23, 2.372, 10.488], [0.5, 5.31, 13.193], [6.318, 6.711, 5.15], [4.357, 3.62, 10.24], [1.421, 1.264, 5.404], [6.313, 0.456, 10.394], [6.534, 1.057, 5.829], [5.37, 5.598, 5.842], [3.867, 10.11, 10.0], [5.384, 7.99, 10.619], [9.995, 9.802, 10.439], [8.027, 6.882, 12.882], [9.181, 1.003, 5.47], [1.27, 0.757, 8.701], [9.546, 0.859, 10.683], [7.402, 9.868, 12.533], [0.269, 9.429, 5.605], [5.67, 9.144, 5.637], [9.252, 9.12, 14.364], [3.436, 7.516, 8.943], [2.613, 5.385, 7.445], [6.629, 8.939, 14.879], [7.86, 4.992, 8.006], [8.038, 2.604, 7.187], [5.029, 4.473, 12.95], [3.978, 0.631, 5.605], [2.709, 4.539, 6.061], [8.924, 6.112, 9.98], [3.882, 8.457, 10.216], [3.137, 3.019, 6.358], [5.168, 0.045, 7.902], [8.206, 8.943, 8.229], [0.85, 9.891, 9.506], [0.126, 0.5, 5.988], [1.202, 4.577, 5.469], [2.591, 0.856, 7.774], [1.114, 2.009, 9.681], [9.595, 8.329, 7.65], [6.825, 8.054, 5.912], [3.938, 3.378, 13.512], [2.78, 1.459, 6.273], [4.745, 2.237, 9.408], [8.992, 4.563, 5.667], [7.849, 9.796, 14.146], [10.44, 6.802, 5.676], [5.043, 0.642, 12.768], [10.389, 5.257, 6.149], [1.569, 8.851, 12.235], [3.793, 6.082, 8.286], [10.486, 8.743, 11.607], [9.436, 3.511, 9.655], [6.517, 0.687, 12.014], [3.939, 5.173, 5.173], [8.042, 10.459, 7.664], [7.034, 8.044, 7.54], [0.086, 0.824, 7.6], [4.993, 6.322, 7.242], [9.786, 8.22, 6.035], [7.77, 4.099, 6.657], [8.586, 9.043, 9.832], [9.235, 4.966, 8.876], [5.03, 0.628, 9.41], [6.305, 4.276, 5.998], [5.329, 0.082, 6.279], [0.232, 3.752, 13.34], [7.97, 1.132, 6.552], [10.423, 5.112, 7.784], [2.729, 8.205, 11.316], [7.044, 3.919, 19.7], [5.27, 7.796, 17.676], [5.647, 7.162, 23.603], [9.851, 7.389, 19.944], [5.024, 2.592, 18.37], [1.811, 0.378, 19.244], [1.667, 6.469, 18.979], [4.458, 0.321, 19.992], [8.41, 1.91, 21.841], [1.69, 8.907, 23.23], [4.276, 0.158, 22.13], [1.994, 7.173, 16.459], [9.523, 3.66, 22.13], [1.067, 9.164, 19.659], [5.688, 5.405, 21.647], [9.686, 3.781, 20.016], [10.306, 4.978, 17.897], [6.935, 7.533, 19.893], [8.089, 7.156, 23.656], [2.837, 0.158, 23.654], [3.16, 5.408, 21.842], [9.362, 3.428, 14.12], [0.396, 7.16, 23.602], [0.504, 8.939, 17.761], [5.647, 3.658, 23.605], [0.439, 8.906, 21.644], [2.837, 3.658, 23.657], [1.689, 5.408, 23.229], [8.088, 0.157, 23.654], [6.942, 8.907, 23.231], [3.362, 4.785, 16.077], [1.69, 1.906, 23.23], [3.016, 8.682, 18.664], [0.438, 5.408, 21.643], [9.681, 10.212, 19.994], [0.037, 6.944, 17.321], [5.5, 6.026, 15.72], [3.16, 1.909, 21.841], [8.412, 8.907, 21.84], [8.409, 5.409, 21.84], [2.942, 2.934, 15.466], [1.433, 2.953, 14.106], [7.202, 5.54, 17.815], [2.391, 3.478, 19.639], [8.088, 3.659, 23.657], [5.688, 1.9, 21.648], [8.435, 8.749, 19.36], [0.437, 1.899, 21.646], [5.493, 4.196, 16.741], [6.828, 9.984, 18.949], [6.94, 1.906, 23.232], [5.117, 8.93, 19.345], [3.414, 6.743, 17.982], [0.903, 4.742, 19.678], [8.516, 3.93, 18.238], [6.122, 5.767, 19.584], [4.274, 3.659, 22.134], [3.167, 1.792, 18.86], [2.837, 7.157, 23.655], [5.688, 8.906, 21.647], [8.645, 7.963, 17.552], [9.526, 0.159, 22.128], [6.94, 5.408, 23.232], [3.16, 8.908, 21.84], [0.397, 3.66, 23.599], [4.275, 7.16, 22.131], [5.647, 0.159, 23.603], [0.396, 0.158, 23.602], [8.268, 1.99, 18.318], [7.568, 2.81, 14.349], [3.748, 8.857, 15.258], [9.526, 7.158, 22.128], [3.058, 0.918, 14.699], [4.627, 5.15, 18.388], [7.415, 3.548, 16.33], [2.86, 1.708, 12.494], [10.022, 7.135, 13.72], [3.004, 3.212, 10.988], [7.313, 7.13, 11.122], [2.309, 9.819, 16.661], [2.272, 2.004, 17.092], [7.158, 7.156, 16.16], [7.283, 2.017, 12.457], [1.725, 10.437, 12.344], [4.984, 2.494, 15.707], [4.155, 10.616, 17.236], [6.631, 1.642, 19.481], [9.565, 6.53, 15.66], [4.388, 7.057, 20.046], [1.563, 7.969, 13.587], [3.313, 6.806, 14.623], [5.426, 4.066, 11.39], [5.066, 0.19, 15.172], [6.386, 4.298, 13.808], [7.48, 0.769, 14.813]]}, "run_times": ["melt and quench of 2 cells with the learned potential PET-MAD, 64 runs (167 atoms): 2,022 to 11,481 s each on 4 vCPUs (AMD EPYC, Intel Xeon).", "r²SCAN relaxation, 128 runs (167 atoms): 419 to 11,751 s each on 16 vCPUs (AMD EPYC, Intel Xeon).", "HSE06 single point, 4 runs (167 atoms): 603 to 1,278 s each on 16 vCPUs (AMD EPYC, Intel Xeon)."]}